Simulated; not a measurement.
{"formula": "Ta3Sb(PO4)6", "space_group": "R3", "property": "a calculation that gave no result", "of": {"calculation": "a switching path"}, "method": {"name": "a switching path, for the crystal as relaxed in r²SCAN", "program": "The DFT code for the ground state"}, "notes": ["The remaining notes are on the crystal's structure and ground state.", "The gap in r²SCAN is typically 20 to 30% too narrow, by our tests."], "structure": {"cell": {"a": 8.726, "c": 22.379}, "sites": [["Ta", "3a", 0, 0, 0], ["Ta", "3a", 0, 0, 0.2175], ["Ta", "3a", 0, 0, 0.4986], ["Sb", "3a", 0, 0, 0.7191], ["P", "9b", 0.0006, 0.7153, 0.6074], ["P", "9b", 0.0235, 0.2802, 0.1077], ["O", "9b", 0.0204, 0.8249, 0.5507], ["O", "9b", 0.0458, 0.1951, 0.1646], ["O", "9b", 0.0753, 0.2074, 0.0529], ["O", "9b", 0.075, 0.494, 0.4365], ["O", "9b", 0.1501, 0.6848, 0.9294], ["O", "9b", 0.164, 0.4785, 0.1138], ["O", "9b", 0.1738, 0.7316, 0.3259], ["O", "9b", 0.1825, 0.729, 0.619]], "relaxed_in": "r²SCAN", "starting_structure": "a calculated one from the Materials Project"}, "ground_state": {"method": "r²SCAN", "program": "dft", "energy_above_hull_meV_per_atom": 0, "magnetic_order": "none"}, "notes_on_the_results": {"notes": ["The polarisation would be the change from a reference, a non-polar structure halfway to the reversed crystal, and each one that DFT was given couldn't be relaxed, or changed too far as it relaxed. The search found only far references, which take a large shear, or a shift of over 1.2 Å for some atom or 0.56 Å as a root mean square. A real crystal may well not switch by so long a route. Of six far references that were found, DFT was given only the two that a learned potential, PET-OMat, chose after relaxing each itself. No value here is the potential's."]}, "run_times": {"this_calculation": ["The learned potential PET-OMat, screening of polarisation-switching paths (34 atoms, 6 paths): 76 s on 4 vCPUs (AMD EPYC).", "r²SCAN relaxation, 4 runs (34 atoms): from 9 s (3×3×3 k-mesh, 2 steps) to 2.8 min (3×3×3 k-mesh, 19 steps) on 16 vCPUs (Intel Xeon), summing to 4.0 min.", "r²SCAN single point, 2 runs (34 atoms): 15 s (80 k-points) and 27 s (96 k-points) on 16 vCPUs.", "Together these used 81 vCPU-minutes."]}}